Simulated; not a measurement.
{"formula": "Pd5Sb2", "space_group": "P6_3cm", "property": "electric field gradients and quadrupole couplings", "method": {"name": "r²SCAN", "program": "our DFT code", "known_error": "In our tests on 74 crystals, 83 quadrupole couplings of various elements lay typically 10% from the measured ones, and within 25% four times in five, though small ones can be far off."}, "notes": ["The gradients are for atoms at rest. Vzz is the tensor's principal value of largest size. A coupling is the size of eQVzz/h, for the isotope's tabulated quadrupole moment Q (Stone, IAEA, INDC(NDS)-0833, 2021). A site's number counts its element's sites in the structure's order.", "Spin–orbit coupling is left out, which can move the gradients at and beside Sb. In our tests it moved some heavy elements' by next to nothing, and Bi's in Bi₂Se₃ by over half."], "caution": "Some of these results are doubtful; see the notes after them.", "values": {"sites": {"Pd1": {"Vzz_1e21_V_per_m2": null}, "Pd2": {"Vzz_1e21_V_per_m2": 2.98, "asymmetry": 0.0, "isotope": "105Pd", "quadrupole_coupling_size_MHz": 47.6, "highest_NQR_line_MHz": 14.3}, "Pd3": {"Vzz_1e21_V_per_m2": -2.51, "asymmetry": 0.69, "isotope": "105Pd", "quadrupole_coupling_size_MHz": 40.1, "highest_NQR_line_MHz": 11.2}, "Pd4": {"Vzz_1e21_V_per_m2": -3.68, "asymmetry": 0.15, "isotope": "105Pd", "quadrupole_coupling_size_MHz": 58.8, "highest_NQR_line_MHz": 17.5}, "Pd5": {"Vzz_1e21_V_per_m2": 1.89, "asymmetry": 0.54, "isotope": "105Pd", "quadrupole_coupling_size_MHz": 30.2, "highest_NQR_line_MHz": 8.62}, "Pd6": {"Vzz_1e21_V_per_m2": -3.4, "asymmetry": 0.92, "isotope": "105Pd", "quadrupole_coupling_size_MHz": 54.3, "highest_NQR_line_MHz": 14.5}, "Sb1": {"Vzz_1e21_V_per_m2": 3.55, "asymmetry": 0.0, "Vzz_axis": "along c (towards a neighbouring Pd)", "isotope": "121Sb", "quadrupole_coupling_size_MHz": 46.7, "highest_NQR_line_MHz": 14.0}, "Sb2": {"Vzz_1e21_V_per_m2": 13.7, "asymmetry": 0.0, "Vzz_axis": "along c (towards a neighbouring Pd)", "isotope": "121Sb", "quadrupole_coupling_size_MHz": 179, "highest_NQR_line_MHz": 53.8}, "Sb3": {"Vzz_1e21_V_per_m2": -5.11, "asymmetry": 0.1, "Vzz_axis": "towards a neighbouring Pd", "isotope": "121Sb", "quadrupole_coupling_size_MHz": 67.1, "highest_NQR_line_MHz": 20.1}}}, "structure": {"cell": {"a": 7.663, "c": 14.018}, "sites": [["Pd", "2a", 0, 0, 0], ["Pd", "4b", "1/3", "2/3", 0.1459], ["Pd", "6c", 0.262, 0, 0.1709], ["Pd", "6c", 0.3102, 0, 0.3784], ["Pd", "6c", 0.3703, 0, 0.7691], ["Pd", "6c", 0.372, 0, 0.9794], ["Sb", "2a", 0, 0, 0.2998], ["Sb", "4b", "1/3", "2/3", 0.3461], ["Sb", "6c", 0.3318, 0, 0.573]], "relaxed_in": "r²SCAN", "starting_structure": "a measured one from the Crystallography Open Database"}, "ground_state": {"method": "r²SCAN", "program": "our DFT code", "energy_above_hull_meV_per_atom": 2, "magnetic_order": "none"}, "notes_on_the_results": {"notes": ["In 10²¹ V/m², Vzz comes out as +0.61 (asymmetry 0.00) at Pd1. That isn't given as a value, since it changes much with the k-points.", "By Löwdin's projections, Sb1's p orbital along the axis of Vzz holds 1.08 electrons, and the two across it 1.12 each on average; Sb2's p orbital along the axis of Vzz holds 1.03 electrons, and the two across it 1.14 each on average; Sb3's p orbital along the axis of Vzz holds 1.11 electrons, and the two across it 1.12 each on average. These counts move charge from anions to cations, so they compare only between sites with like neighbours, and to about 0.03 electron. In our tests an imbalance of under 0.2 electron followed the gradient poorly.", "The gradient at Pd2, Pd3, Pd4, Pd5 and Pd6 is what is left of large parts that cancel. In our repeats of gradients over 0.3 × 10²¹ V/m² that passed our other checks, our DFT code's and VASP's sizes differed by over a quarter at 3 of 36 sites of Pd and 12 of 55 of Pt.", "At Pd2, Pd3, Pd4, Pd5 and Pd6, a coarser mesh of k-points may change the gradient by up to a quarter, or by 0.04 × 10²¹ V/m² where it is small.", "Where the asymmetry is near 1, Vzz's sign and axis say little."]}, "run_times": {"this_property": ["Our DFT code, r²SCAN single point with electric field gradients, 2 runs (42 atoms): 70 s (108 k-points) and 84 s (196 k-points) on 16 vCPUs (AMD EPYC).", "Our DFT code, r²SCAN single point (42 atoms, 196 k-points): 2.4 min on 16 vCPUs (AMD EPYC).", "Together these used 79 vCPU-minutes."]}}